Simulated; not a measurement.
{"formula": "Mn2Pt9Bi", "space_group": "P4/mmm", "property": "plasma frequency and Fermi velocity", "method": {"name": "r²SCAN", "program": "The DFT code and BoltzTraP2 26.3.1", "known_error": "In our tests on 28 metals, its plasma frequencies missed the measured ones by 13% in the median and were mostly too high, most of all in the magnets Fe and FeSn, at 1.7 and 2.6 times the measured."}, "notes": ["BoltzTraP2 interpolated the bands from 1791 irreducible k-points. The sums over the Fermi surface are at 300 K, without spin–orbit coupling. The plasma frequency is Drude's, unscreened. All electrons are taken to have one mean free path λ, which isn't calculated. Correlations that make electrons heavier are left out.", "These are the figures of the magnetic order that is given, and can change much with that order.", "The remaining notes are on the crystal's structure and ground state.", "r²SCAN can give a metal moments that are too large, or that the real one lacks, and can choose the wrong order."], "caution": "The crystal's structure or ground state is in some doubt; see the notes after the results.", "structure": {"cell": {"a": 3.966, "c": 12.112}, "sites": [["Mn", "2g", 0, 0, 0.3424], ["Pt", "1c", 0.5, 0.5, 0], ["Pt", "2e", 0, 0.5, 0.5], ["Pt", "2h", 0.5, 0.5, 0.3404], ["Pt", "4i", 0, 0.5, 0.1827], ["Bi", "1a", 0, 0, 0]], "relaxed_in": "r²SCAN", "starting_structure": "a calculated one from the Alexandria database"}, "values": {"plasma_frequency_eV": 3.69, "rms_fermi_velocity_1e5_m_per_s": 3.61, "resistivity_times_mean_free_path_1e-16_ohm_m2": 14.7, "lowest_plasma_frequency_eV": 3.08, "highest_plasma_frequency_eV": 3.96, "resistivity_times_mean_free_path_along_best_axis_1e-16_ohm_m2": 13.1, "resistivity_times_mean_free_path_along_worst_axis_1e-16_ohm_m2": 19.7, "spin_polarisation_of_current_percent": 25}, "ground_state": {"method": "r²SCAN", "program": "dft", "energy_above_hull_meV_per_atom": 46, "magnetic_order": "ferromagnetic", "kind_of_order_is_decided_in_this_method": false}, "notes_on_the_results": {"notes": ["The plasma frequency is 3.96 eV in the ab plane and 3.08 along c, with a root mean square of 3.69.", "The resistivity times λ is 13.1 × 10⁻¹⁶ Ω m² in the ab plane and 19.7 along c, with a harmonic mean of 14.7.", "The mean plasma frequency is 2.91 eV for the majority spin and 2.26 eV for the minority spin, which add in squares. In these sums the two spins have 0.36 and 0.27 states per eV and atom, with root-mean-square velocities of 3.78 and 3.38 × 10⁵ m/s. With one relaxation time, the current's spin polarisation is 25%, in favour of the majority spin.", "The remaining notes are on the crystal's structure and ground state.", "The magnetic order is undecided, since the lowest states are too close to rank with confidence."]}, "run_times": {"this_property": ["r²SCAN single point with band energies, 14 runs (12 atoms, 484 k-points, spin-polarised): from 36 s (bands at 126 k-points) to 2.6 min (bands at 320 k-points) on 16 vCPUs (Intel Xeon), summing to 16 min.", "BoltzTraP2, band interpolation and Boltzmann transport, 5 runs (12 atoms, 18 bands): from 6 s (56 irreducible k-points) to 30 s (1,791 irreducible k-points) on 4 vCPUs (AMD EPYC), summing to 62 s.", "Together these used 4.3 vCPU-hours."]}}